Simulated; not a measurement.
{"formula": "PbCrReO6", "space_group": "P312", "property": "effective masses", "method": {"name": "r²SCAN+U without spin–orbit coupling or phonons, as the bare bands' conductivity masses, averaged over each edge's carriers at 300 K", "program": "The DFT code and BoltzTraP2 26.3.1", "known_error": "We have no test on magnets, whose masses depend strongly on the functional and the U."}, "notes": ["A carrier's mass is the harmonic mean over directions.", "The distance to the next band is the least at one k-point, among the states within 0.1 eV of the edge.", "Spin–orbit coupling on its heavy atoms can change the masses markedly.", "The moments are held in their order, which a real crystal may have lost at 300 K. Another order, even of nearly the same energy, can halve or double a heavy mass.", "The magnetic cell is 4 times as large as the crystal's primitive cell. That folds the bands, so the next band can be the same one, brought from another wavevector.", "These masses can depend strongly on the U, and with the same U two codes differed by a quarter in one of our tests. Real carriers in such a crystal may hop as small polarons, which are left out.", "The remaining notes are on the crystal's structure and ground state.", "In our tests on oxides, the gap in r²SCAN with a U missed measured ones by 0.5 eV on average, and was about as often too wide as too narrow.", "With spin–orbit coupling a gap in r²SCAN+U is usually too narrow, so it needn't be nearer the real one than the gap without.", "r²SCAN+U can choose the wrong magnetic order, or give one to a crystal that really has none."], "caution": "The crystal's structure or ground state is in some doubt; see the notes after the results.", "structure": {"cell": {"a": 5.157, "c": 5.251}, "sites": [["Pb", "1a", 0, 0, 0], ["Cr", "1d", "1/3", "2/3", 0.5], ["Re", "1f", "2/3", "1/3", 0.5], ["O", "6l", 0.39, 0.0129, 0.7018]], "relaxed_in": "r²SCAN+U (U = 1 eV on Cr)", "starting_structure": "a calculated one from the Alexandria database"}, "values": {"electron_mass_mₑ": 1.9, "electron_masses_by_direction_mₑ": {"in the ab plane": 3.8, "along c": 0.95}, "electron_density_of_states_mass_mₑ": 6.6, "effective_density_of_conduction_states_at_300_K_per_cm3": 4.3e+20, "distance_to_the_next_conduction_band_of_its_spin_eV": 0.0, "hole_mass_mₑ": 0.67, "hole_masses_by_direction_mₑ": {"in the ab plane": 0.73, "along c": 0.57}, "hole_density_of_states_mass_mₑ": 0.64, "effective_density_of_valence_states_at_300_K_per_cm3": 1.3e+19, "distance_to_the_next_valence_band_of_its_spin_eV": 0.18}, "ground_state": {"method": "r²SCAN+U", "program": "dft", "energy_above_hull_meV_per_atom": 44, "magnetic_order": "antiferromagnetic"}, "notes_on_the_results": {"notes": ["The remaining notes are on the crystal's structure and ground state.", "The ground state's band edges weren't searched for again with spin–orbit coupling, so its gap with that may be too wide."]}, "run_times": {"this_property": ["r²SCAN+U single point with band energies, 6 runs (36 atoms, 128 k-points, spin-polarised): from 78 s (bands at 42 k-points) to 9.0 min (bands at 320 k-points) on 16 vCPUs, summing to 26 min.", "BoltzTraP2, band interpolation and Boltzmann transport (36 atoms, 24 bands, 602 irreducible k-points): 42 s on 4 vCPUs (AMD EPYC).", "Together these used 7.0 vCPU-hours."]}}